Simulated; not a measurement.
{"formula": "SrPd3Au9", "space_group": "C2/m", "property": "Mössbauer parameters", "of": {"nucleus": "197Au"}, "method": {"name": "r²SCAN", "program": "dft", "known_error": "Those of linear gold(I) were 11 to 38% too small, and those of square-planar gold(III) up to 1.9 mm/s off, most of all where the measured one is near zero."}, "notes": ["Spin–orbit coupling is left out, which can move the gradients at and beside Au. In our tests it moved some heavy elements' by next to nothing, and Bi's in Bi₂Se₃ by over half.", "Where the asymmetry is near 1, the signs and Vzz's axis say little."], "values": {"sites": {"Au1": {"isomer_shift_mm_per_s": null, "quadrupole_splitting_mm_per_s": -2.28, "Vzz_1e21_V_per_m2": -20.4, "asymmetry": 0.58, "Vzz_axis": "at 41° to its shortest bond (to Au)"}, "Au2": {"isomer_shift_mm_per_s": null, "quadrupole_splitting_mm_per_s": -2.24, "Vzz_1e21_V_per_m2": -21.0, "asymmetry": 0.2, "Vzz_axis": "at 32° to its shortest bond (to Pd)"}, "Au3": {"isomer_shift_mm_per_s": null, "quadrupole_splitting_mm_per_s": -1.5, "Vzz_1e21_V_per_m2": -12.5, "asymmetry": 0.9, "Vzz_axis": "at 39° to its shortest bond (to Pd)"}}}, "structure": {"cell": {"a": 5.625, "b": 13.145, "c": 7.085, "beta": 112.25}, "sites": [["Sr", "2a", 0, 0, 0], ["Pd", "2c", 0, 0, 0.5], ["Pd", "4e", 0.25, 0.25, 0], ["Au", "2d", 0, 0.5, 0.5], ["Au", "8j", 0.1094, 0.3897, 0.218], ["Au", "8j", 0.1535, 0.1742, 0.3417]], "relaxed_in": "r²SCAN", "starting_structure": "a calculated one from the Alexandria database"}, "ground_state": {"method": "r²SCAN", "program": "dft", "energy_above_hull_meV_per_atom": 26, "magnetic_order": "none"}, "notes_on_the_results": {"notes": ["The parameters are for atoms at rest. Velocities are for the γ ray of 77.3 keV. The splitting has the sign of eQVzz, for the ground level's tabulated quadrupole moment Q of +547 mb (Stone, IAEA, INDC(NDS)-0833, 2021). A site's number counts its element's sites in the structure's order.", "At Au1 the isomer shift comes out as +0.90 mm/s.", "At Au2 the isomer shift comes out as +1.19 mm/s.", "At Au3 the isomer shift comes out as +0.47 mm/s.", "By Löwdin's projections in the DFT code, Au1's d orbitals hold 9.73 electrons, and dxy + dx²−y² − (dxz + dyz)/2 − dz² is +0.03, with z along the axis of Vzz; Au2's d orbitals hold 9.74 electrons, and dxy + dx²−y² − (dxz + dyz)/2 − dz² is +0.04, with z along the axis of Vzz; Au3's d orbitals hold 9.78 electrons, and dxy + dx²−y² − (dxz + dyz)/2 − dz² is +0.03, with z along the axis of Vzz. These counts move charge from anions to cations, so they compare only between sites with like neighbours, and to about 0.03 electron. A positive imbalance makes Vzz more positive, but uneven p orbitals, which aren't counted, often outweigh it.", "The isomer shift is against a source in Pt, from the density at the nucleus by a straight line that is fitted to the measured shifts of 12 sites. It misses those by nearly a fifth of their range, so the shift isn't given as a value."]}, "run_times": {"this_property": ["r²SCAN single point with electric field gradients (13 atoms, 864 k-points): 41 s on 16 vCPUs (Intel Xeon).", "r²SCAN single point with electric field gradients on a coarser k-mesh as a check (13 atoms, 420 k-points): 2.1 min on 4 vCPUs (Intel Xeon).", "r²SCAN single point (13 atoms, 420 k-points): 38 s on 16 vCPUs (AMD EPYC).", "Together these used 30 vCPU-minutes."]}}